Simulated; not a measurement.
{"formula": "Tl2MnCr2Se6", "space_group": "C2/m", "property": "band gap", "method": {"name": "HSE06, without phonons or spin–orbit coupling", "program": "dft", "known_error": "In our tests HSE06 left no gap in two magnets that are measured to have one of about 1 eV or more."}, "notes": ["The calculation keeps the crystal's symmetry, so it could miss a gap that needs orbitals or charges to order, or atoms to pair.", "The remaining notes are on the crystal's structure and ground state.", "Without a U, r²SCAN can turn an insulating sulfide or selenide with moments into a metal, as r²SCAN did GaV₄S₈ in our tests, though most such metals had no gap in HSE06 either.", "r²SCAN can give a metal moments that are too large, or that the real one lacks, and can choose the wrong order."], "structure": {"cell": {"a": 6.425, "b": 11.171, "c": 7.901, "beta": 106.39}, "sites": [["Tl", "4g", 0, 0.1695, 0], ["Mn", "2c", 0, 0, 0.5], ["Cr", "4h", 0, 0.3311, 0.5], ["Se", "4i", 0.2691, 0, 0.3209], ["Se", "8j", 0.2286, 0.1646, 0.6803]], "relaxed_in": "r²SCAN", "starting_structure": "a calculated one from the Alexandria database"}, "values": {"band_gap_eV": 0.0}, "ground_state": {"method": "r²SCAN", "program": "dft", "energy_above_hull_meV_per_atom": 0, "band_gap_eV": 0.0, "band_gap_with_spin_orbit_eV": 0.0, "magnetic_order": "ferromagnetic"}, "notes_on_the_results": {"notes": ["The valence and conduction bands overlap, by at least 0.64 eV.", "It isn't counted as a half-metal in HSE06: the minority spin has a gap of 1.58 eV, but the Fermi level lies at or beyond its lower edge.", "The remaining notes are on the crystal's structure and ground state.", "Spin–orbit coupling takes the ground state's density of states at the Fermi level from 0.14 to 0.17 per eV per atom."]}, "run_times": {"this_property": ["HSE06 single point with band energies (11 atoms, 80 k-points, bands at 8 k-points, spin-polarised): 3.2 min on 16 vCPUs (Intel Xeon).", "HSE06 single point with band energies (11 atoms, 80 k-points, bands at 8 k-points, spin-polarised): 1.9 min on 32 vCPUs (Intel Xeon).", "PBEsol+U single point, 6 runs (11 atoms, 12 k-points, spin-polarised): 10 to 20 s each on 4 vCPUs (Intel Xeon), summing to 91 s.", "PBEsol+U search for the lowest filling of the orbitals (11 atoms, 12 k-points, spin-polarised, light settings): 17 s on 4 vCPUs (Intel Xeon).", "Together these used 2.0 vCPU-hours."]}}